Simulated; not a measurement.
{"formula": "Gd2Te4O11", "space_group": "C2/c", "property": "dielectric response", "method": {"name": "r²SCAN finite displacements for the vibrations and the Born charges, by forces and Berry phases, and HSE06 perturbation theory for the electronic permittivity, at 0 K, in its magnetic order", "program": "dft", "known_error": "In our tests of this method on magnetic insulators in which HSE06 gave a value, most of them with a U, the electronic permittivity was typically 5% from the measured one (12 crystals, whose mean errors reached 10%), and the static one typically 7% (15, many measured at room temperature, whose mean errors reached 21%)."}, "notes": ["Perturbation theory here doesn't take r²SCAN with spin, so the electronic permittivity is HSE06's, on the same structure.", "The indices and the reflectance, at normal incidence, hold well below the gap and above the vibrations, and the polarisability is by Clausius and Mossotti's relation. A single permittivity is a mean over directions, and the single index and the reflectance follow from the mean electronic permittivity. The principal indices are listed lowest first, and the birefringence is their spread.", "Tensors have x along a and y in the plane of a and b, and a Born tensor is that of the atom at its site's listed position, with a row for each direction of the field. An element's sites are numbered in the structure's order.", "The listed frequencies are harmonic, at Γ and transverse, with each degenerate set given once. Stability away from Γ wasn't calculated.", "The values leave out spin–orbit coupling.", "The remaining notes are on the crystal's structure and ground state.", "The gap in r²SCAN is typically 20 to 30% too narrow, by our tests.", "r²SCAN can choose the wrong magnetic order, or give one to a crystal that really has none."], "structure": {"cell": {"a": 12.508, "b": 5.176, "c": 16.238, "beta": 105.54}, "sites": [["Gd", "8f", 0.1184, 0.2477, 0.0369], ["Te", "8f", 0.1202, 0.2223, 0.6993], ["Te", "8f", 0.1298, 0.2196, 0.3738], ["O", "4e", 0, 0.6515, 0.25], ["O", "8f", 0.0244, 0.0854, 0.5976], ["O", "8f", 0.0716, 0.3866, 0.4546], ["O", "8f", 0.1462, 0.4462, 0.1683], ["O", "8f", 0.2076, 0.0428, 0.9453], ["O", "8f", 0.2472, 0.0658, 0.6267]], "relaxed_in": "r²SCAN", "starting_structure": "a measured one from the Crystallography Open Database"}, "values": {"static_permittivity": 21.7, "electronic_permittivity": 4.19, "ionic_permittivity": 17.5, "refractive_index": 2.05, "principal_refractive_indices": [1.919, 2.027, 2.185], "birefringence": 0.266, "reflectance_below_the_gap": 0.118, "electronic_polarisability_Å3_per_formula_unit": 31.1, "static_permittivity_tensor": [[35.2, 0, -14.8], [0, 12.2, 0], [-14.8, 0, 17.6]], "electronic_permittivity_tensor": [[4.51, 0, -0.47], [0, 4.11, 0], [-0.47, 0, 3.95]], "born_charges_e": [{"site": "Gd", "mean": 4.39, "tensor": [[4.1, 0.08, -0.46], [-0.05, 4.57, 0.23], [-0.24, -0.1, 4.5]]}, {"site": "Te1", "mean": 4.16, "tensor": [[5.44, -0.64, -1.13], [0, 3.31, 0.66], [-1.27, 0.9, 3.72]]}, {"site": "Te2", "mean": 3.75, "tensor": [[4.53, 0.83, -0.39], [0.37, 3.87, -0.51], [-0.41, -0.58, 2.84]]}, {"site": "O1", "mean": -2.58, "tensor": [[-4.4, 0, 1.09], [0, -1.48, 0], [2.0, 0, -1.87]]}, {"site": "O2", "mean": -2.25, "tensor": [[-2.24, -0.31, -0.31], [-0.41, -1.96, -0.76], [-0.38, -0.49, -2.55]]}, {"site": "O3", "mean": -2.19, "tensor": [[-2.32, 0.34, 0.96], [0.39, -2.13, -1.04], [0.48, -0.87, -2.11]]}, {"site": "O4", "mean": -2.05, "tensor": [[-1.6, 0.7, 0.44], [0.28, -2.63, -0.93], [0.15, -0.54, -1.93]]}, {"site": "O5", "mean": -2.12, "tensor": [[-2.05, -0.3, -0.01], [-0.35, -2.37, -1.26], [-0.08, -0.83, -1.94]]}, {"site": "O6", "mean": -2.4, "tensor": [[-3.66, -0.76, 0.36], [-0.96, -1.93, -0.34], [0.76, -0.01, -1.61]]}], "infrared_active_frequencies_cm-1": [39, 39, 59, 69, 102, 115, 116, 122, 132, 148, 156, 159, 164, 165, 180, 182, 186, 199, 204, 209, 231, 246, 260, 281, 289, 293, 310, 313, 343, 359, 361, 365, 379, 407, 413, 456, 456, 560, 614, 615, 658, 661, 682, 698, 739, 752, 772, 781], "permittivity_that_each_adds": [0.05, 0.17, 0.02, 5.14, 1.9, 0.04, 0.18, 0.56, 0.17, 1.48, 0.37, 0.98, 0.76, 0.33, 0.0, 0.71, 0.05, 0.16, 0.14, 0.06, 0.27, 0.65, 0.01, 0.69, 0.01, 0.31, 0.34, 0.0, 0.12, 0.17, 0.01, 0.05, 0.07, 0.14, 0.01, 0.0, 0.03, 0.42, 0.15, 0.29, 0.14, 0.08, 0.09, 0.02, 0.07, 0.07, 0.01, 0.02], "other_optical_frequencies_cm-1": [57, 78, 80, 90, 91, 97, 101, 111, 115, 117, 129, 132, 138, 149, 152, 158, 168, 169, 175, 186, 201, 219, 227, 233, 233, 252, 282, 287, 300, 305, 313, 361, 365, 365, 380, 384, 404, 406, 427, 428, 587, 618, 628, 679, 681, 687, 689, 753, 768, 784, 787], "highest_polar_longitudinal_frequency_cm-1": 817}, "ground_state": {"method": "r²SCAN", "program": "dft", "energy_above_hull_meV_per_atom": 0, "magnetic_order": "antiferromagnetic"}, "notes_on_the_results": {"notes": ["Of the 17.5 that the ions add to the mean permittivity, 5.14 comes from the vibration at 69 cm⁻¹ (kinetic energy 64% Te, 20% Gd and 15% O), 1.90 from that at 102 cm⁻¹ (55% Te and 39% O) and 1.48 from that at 148 cm⁻¹ (38% O, 33% Gd and 29% Te). The lowest vibration that adds 0.1 or more is at 39 cm⁻¹ (42% Te, 38% Gd and 20% O), and adds 0.17. The polar vibrations' mean frequency, weighted by what each adds and taken over inverse squares, is 102 cm⁻¹.", "The lowest optical vibration's kinetic energy is 45% Te, 39% Gd and 16% O, and the highest one's 92% O.", "The structure's symmetry forbids piezoelectricity.", "For comparison, the crystal was relaxed again and calculated wholly in PBEsol. Its volume there is 2.9% smaller. Its gap on the k-mesh is then 3.13 eV. That gives a mean electronic permittivity of 5.11 and a static one of 24.7, with the lowest vibration at 36 cm⁻¹. That relaxation, and any run in PBEsol with phonons or Berry phases, count in this record's times, but not in its values."]}, "run_times": {"this_property": ["r²SCAN finite-difference Γ-point phonons with their ground state (34 atoms, 25 k-points, spin-polarised): 78 min on 16 vCPUs (Intel Xeon).", "r²SCAN single point with Berry-phase polarisation, 52 runs (34 atoms, 5×5×5 k-mesh, spin-polarised): 2.7 to 12 min each on 16 vCPUs (Intel Xeon), summing to 3.6 h.", "HSE06 single point (34 atoms, 9 k-points, spin-polarised): 2.0 min on 16 vCPUs (Intel Xeon).", "HSE06 DFPT permittivity and Born charges with their ground state (34 atoms, 9 k-points, further k-points of its own for the field's response, spin-polarised): 19 min on 32 vCPUs (Intel Xeon).", "PBEsol single point, 2 runs (34 atoms, spin-polarised): 21 s (25 k-points) and 1.7 min (108 k-points) on 16 vCPUs (Intel Xeon).", "PBEsol relaxation (34 atoms, 25 k-points, spin-polarised, 9 steps): 62 s on 16 vCPUs (Intel Xeon).", "PBEsol single point with band energies, 2 runs (34 atoms, 108 k-points, spin-polarised): 90 s (bands at 13 k-points) and 2.5 min (bands at 48 k-points) on 16 vCPUs (Intel Xeon).", "PBEsol DFPT Γ-point phonons, permittivity and Born charges with their ground state (34 atoms, 25 k-points, further k-points of its own for the field's response, spin-polarised): 9.7 min on 16 vCPUs (Intel Xeon).", "Together these used 93 vCPU-hours."]}}